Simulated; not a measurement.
{"formula": "BaMnO3", "space_group": "P6_3cm", "property": "piezoelectric response", "method": {"name": "r²SCAN+U (U = 1.7 eV on Mn), from the Berry phases and stresses of strained cells, the Born charges and the vibrations at Γ, at 0 K, with those charges from Berry phases, and with the electronic permittivity in HSE06, in its magnetic order and averaged over that order's domains", "program": "dft", "known_error": "In our tests of r²SCAN on three crystals like wurtzite, d₃₃ was 2 to 20% from the measured one, and a soft crystal's coefficients, or those whose electrons' and atoms' parts largely cancel, can be much further off; none of those tests was on a magnet."}, "notes": ["Perturbation theory here doesn't take r²SCAN with spin, so the electronic permittivity, on which k² and g rest in part, is HSE06's. In our tests HSE06's electronic permittivity was 5% below the measured one in MnO, and 7 to 25% below PBEsol+U's in four oxides.", "The coefficients are the independent ones of one structural domain, in Voigt's notation, with x along a and y in the plane of a and b. e is for a held strain, and d for a free crystal. Both change sign in the inverted crystal.", "The remaining notes are on the crystal's structure and ground state.", "In our tests on oxides, the gap in r²SCAN with a U missed measured ones by 0.5 eV on average, and was about as often too wide as too narrow.", "r²SCAN+U can choose the wrong magnetic order, or give one to a crystal that really has none."], "caution": "Some of these results are doubtful; see the notes after them.", "structure": {"cell": {"a": 9.906, "c": 4.868}, "sites": [["Ba", "6c", 0.3338, 0, 0], ["Mn", "2a", 0, 0, 0.1895], ["Mn", "4b", "1/3", "2/3", 0.2933], ["O", "6c", 0.1477, 0, 0.4375], ["O", "12d", 0.1856, 0.5188, 0.5448]], "relaxed_in": "r²SCAN+U (U = 1.7 eV on Mn)", "starting_structure": "a measured one from the Crystallography Open Database"}, "values": {"largest_longitudinal_e_C_per_m2": 1.54, "largest_longitudinal_d_pC_per_N": 7.5, "largest_shear_d_pC_per_N": 4.3, "size_of_hydrostatic_d_pC_per_N": 10.6, "largest_longitudinal_g_mV_m_per_N": 18.0, "largest_thickness_coupling_k2_percent": null, "largest_shear_thickness_coupling_k2_percent": null, "largest_clamped_film_e31f_C_per_m2": 0.32, "largest_harvesting_figure_GPa": 0.25, "e_C_per_m2": {"e15": -0.03, "e31": -0.42, "e33": -1.54}, "d_pC_per_N": {"d15": -1.9, "d31": -1.5, "d33": -7.5}, "elastic_constants_GPa": {"C11": 154, "C12": 57.9, "C13": 13.0, "C33": 200, "C44": 13.8}}, "ground_state": {"method": "r²SCAN+U", "program": "dft", "energy_above_hull_meV_per_atom": 0, "magnetic_order": "antiferromagnetic"}, "notes_on_the_results": {"notes": ["The longitudinal e is largest in size along c, at −1.54 C/m². Of that, 0.00 comes from the electrons with the atoms held, and −1.54 from the atoms' shifts, to which the vibration at 46 cm⁻¹ (50% Mn and 44% O, by kinetic energy) gives −1.96.", "The coupling k² of a plate's longitudinal thickness vibration is too unsure to count as a result, since a strain or a vibration is so soft that a small error in its stiffness would change it by more than a quarter. A shear thickness vibration's k² is too unsure to count as a result, since a small error in the forces would change it by more than a quarter.", "In a film that its substrate holds in the plane, the transverse coefficient e₃₁,f, which is the charge on its faces for a stretch in the plane, is up to 0.32 C/m² in size, with the film's normal along c. With that normal, e₃₁,f is −0.32 C/m² for any stretch in the plane. Of the −0.32, 0.00 comes from the electrons with the atoms held, and −0.32 from the atoms' shifts, to which the vibration at 46 cm⁻¹ (50% Mn and 44% O, by kinetic energy) gives −0.42. The harvesting figure e₃₁,f²/ε is up to 0.25 GPa, with the normal along c, where the film's relative permittivity is 46.8.", "In size, the largest longitudinal d is 7.5 pC/N, along c. The largest voltage coefficient g of a plate with electrodes on its faces, which is d over the free crystal's permittivity, both along its normal, is 18.0 mV m/N, along c. The largest shear coefficient of any cut is 4.3 pC/N in size, with the field along any direction 40° from c, and the shear in a plane that contains the field. The hydrostatic coefficient, which is the polarisation that an equal pressure on all sides gives, is 10.6 pC/N in size. For a field along the polar axis, in whichever sense gives the larger result, the least of the three principal strain coefficients is 1.5 pC/N, so the crystal swells in every direction.", "Those oversensitive figures came out as follows: the longitudinal k² 2.8% and the shear k² 1.2%.", "The lowest vibration at Γ, at 23 cm⁻¹, is too near zero to tell whether the crystal would distort.", "For comparison, the crystal was relaxed again and calculated wholly in PBEsol, with a U of 3.9 eV on Mn. Its volume there is 1.3% smaller. Its gap on the k-mesh is then 2.45 eV. That gives a largest longitudinal e of 1.15 C/m² and d of 5.7 pC/N. That relaxation, and any run in PBEsol with phonons or Berry phases, count in this record's times, but not in its values."]}, "run_times": {"this_property": ["r²SCAN+U finite-difference Γ-point phonons with their ground state (30 atoms, 54 k-points, spin-polarised): 23 min on 16 vCPUs (AMD EPYC).", "r²SCAN+U single point with Berry-phase polarisation, 36 runs (30 atoms, spin-polarised): from 20 s (45 k-points) to 45 s (54 k-points) on 16 vCPUs (AMD EPYC), summing to 21 min.", "HSE06 single point (30 atoms, 16 k-points, spin-polarised): 86 s on 16 vCPUs (AMD EPYC).", "HSE06 DFPT permittivity and Born charges with their ground state (30 atoms, 16 k-points, further k-points of its own for the field's response, spin-polarised): 12 min on 32 vCPUs (AMD EPYC).", "PBEsol+U single point (30 atoms, 45 k-points, spin-polarised): 60 s on 4 vCPUs (AMD EPYC).", "PBEsol+U single point (30 atoms, 128 k-points, spin-polarised): 37 s on 16 vCPUs (AMD EPYC).", "PBEsol+U relaxation (30 atoms, 45 k-points, spin-polarised, 6 steps): 65 s on 16 vCPUs (AMD EPYC).", "PBEsol+U single point with band energies, 2 runs (30 atoms, 128 k-points, spin-polarised): 33 s (bands at 4 k-points) and 81 s (bands at 68 k-points) on 16 vCPUs (AMD EPYC).", "PBEsol+U DFPT Γ-point phonons, permittivity and Born charges with their ground state (30 atoms, 54 k-points, further k-points of its own for the field's response, spin-polarised): 6.2 min on 16 vCPUs (AMD EPYC).", "PBEsol+U single point with Berry-phase polarisation (30 atoms, 45 k-points, spin-polarised): 42 s on 4 vCPUs (AMD EPYC).", "PBEsol+U single point with Berry-phase polarisation, 4 runs (30 atoms, 45 k-points, spin-polarised): 27 to 31 s each on 16 vCPUs (AMD EPYC), summing to 1.9 min.", "Together these used 22 vCPU-hours."]}}